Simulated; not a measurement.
{"film": "amorphous In–Ga–Zn oxide (In:Ga:Zn = 3:1:1)", "defect": "an oxygen vacancy", "method": "Plane-wave PAW DFT in VASP 6.6.1, with the potentials In_d, Ga_d_GW, Zn, O and H, at 450 eV, in a periodic amorphous cell of about 72 metal atoms, made self-consistent at the one k-point (¼, ¼, ¼). Each run begins with a rough one in PBEsol, which in a charged cell gives a BRMIX warning, as it starts from neutral atoms. Every run is a single point at a structure that r²SCAN relaxed in our DFT code, in a cell that a learned potential had quenched. A defect's structure is a minimum from a search about one site. It needn't be the lowest there, nor its charge the stable one. The cell has one defect for about 100 O, and a uniform background cancels any charge. Its O are matched to the perfect film's by the least movement, which also names any vacant site, and a distance from the defect is from the nearest of that site and its H. The O K edge is the absorption of X-rays by one O's 1s electron, in the dipole approximation, as the mean of three polarisations. The cell is made self-consistent, without spin, with a whole 1s electron or half of one taken from that O and from the cell, in the meta-GGA r²SCAN or LAK. With that density held, the empty levels are found at four special k-points. A line's energy is its level, plus the cost in total energy of the whole hole in the same functional, plus one constant for each method, which puts crystalline ZnO's highest peak at 537.6 eV, the median of seven published spectra, which span 1.1 eV. Lines are Gaussians, 1 eV wide at half height, and there are no vibrations or excitations of a second electron. Everything is for 528 to 548 eV. The edge is where the cross-section first reaches 0.25 Mb, the mean energy is weighted by it, and a peak is a maximum that stands out by 3% of the highest. An initial-state shift is the depth of r²SCAN's 1s level with no hole, less the mean in the perfect cell. For that, the levels of the half of the atoms that lie furthest from the defect are aligned with the perfect cell's. The O is the hydroxyl's, or at a vacancy the one within 4 Å whose level the vacancy changes most, up or down. It's compared with the O at the same site of the perfect film. A film's spectrum would be the mean over all its O. The initial-state shifts aren't corrected for the charged defect's periodic images or background. In, Ga and Zn count as bonded to O within 2.65, 2.35 and 2.5 Å, and to H within 2.45, 2.2 and 2.25, and H to O within 1.3.", "film's_making": "The film is modelled by 8 cubic, periodic and stoichiometric cells of 168 atoms, with no surface and no hydrogen of their own. A learned potential cooled each from a melt, at 10 K/ps from 1,900 to 700 K, at no pressure. r²SCAN relaxed the cells to zero pressure, though a cube keeps a shear stress of about 1 GPa, and aged them: it put a vacancy (neutral, and +2) or a proton at each O, or a hydride beside each metal atom, relaxed, undid that and relaxed again, and kept any form that was over 0.04 eV lower with no O–O or metal–metal bond. A wider search can still find lower ones. A sputtered or ALD film isn't made so, and its structure may differ.", "known_errors": "At three sites in r²SCAN with a whole hole, a 3×3×3 mesh in place of the four k-points changed the cross-section by 1% on average, and moved the edge and peaks by at most 0.1 eV, though a faint peak can come or go. No larger cell was tried, and no second code has repeated a spectrum.", "lab_check": "Six measured peaks of crystalline β-Ga₂O₃, In₂O₃ and Mg(OH)₂ were compared with our nearest ones. On the scale that we had fixed beforehand, from the highest peaks of ZnO and MgO, r²SCAN's with a whole hole were 1.0 eV off on average, or 30% of the peaks' spacing, which misses our bar of 15%. That matched different peaks of MgO, so after seeing the spectra we set the scale here on ZnO alone. On it the miss is 0.5 eV (15%) with a whole hole in either functional, which is no fresh test. Half a hole does as well on the oxides, but gives no separate first peak in the hydroxide. The heights weren't checked, and we found no measured spectrum of a film like these or of a defect.", "series": "O K edges: oxygen vacancies in amorphous In–Ga–Zn oxide (In:Ga:Zn = 3:1:1)", "cell": {"name": "cell 8, site 123, from a later search", "atoms_with_no_defect": "In42 Ga14 Zn14 O98", "side_Å": 12.97, "film's_density_g/cm³": 6.27}, "charge": "+2", "metals_about_the_vacant_site_in_the_perfect_film": "InGaZn", "atoms_within_4_Å_of_the_defect_or_described_below,_by_their_numbers_in_this_cell,_xyz_in_Å": "the vacant site: 0.00 0.00 0.00; In 26: -1.26 0.68 1.48; Ga 53: 1.20 -1.70 0.13; O 166: 2.16 -0.12 -0.13; O 151: -1.99 0.79 -0.53; O 86: 0.52 -0.03 2.31; Zn 61: 1.63 1.33 -1.14; O 117: 0.27 -1.89 -1.50; O 137: 0.72 0.78 -2.77; O 130: -2.19 -1.24 1.67; O 136: 0.32 -2.75 1.38; O 126: -0.99 2.81 1.01; In 2: -3.03 -1.09 -0.36; Ga 47: 1.01 -1.01 -2.98; O 138: 0.83 3.08 -1.03; In 12: -1.50 2.78 -1.30; O 77: 2.16 2.55 1.39; Ga 45: 0.71 3.47 0.79; O 164: 2.88 -2.48 0.37; In 4: 2.27 1.11 2.89; O 157: -2.59 -1.34 -2.56; In 25: -0.06 -1.63 3.52", "O": "atom 166", "is": "the most changed O within 4 Å", "neighbours_(and_how_many_O_each_metal_has)": "Zn at 1.84 Å (4 O), Ga at 1.87 Å (4 O), In at 2.16 Å (6 O)", "from_the_defect_Å": 2.16, "in_the_perfect_film": "Zn at 1.87 Å (4 O), Ga at 1.92 Å (6 O), In at 2.03 Å (6 O)", "moved_from_there_Å": 1.4, "initial-state_shift_in_r²SCAN_eV": 0.17, "of_which_the_change_from_the_perfect_film_eV": 1.15, "absorption_in_the_perfect_film": {"cross-section_in_Mb_at_every_0.5_eV_from_528_eV": {"r²SCAN, whole hole": "0.00 0.00 0.00 0.01 0.02 0.05 0.09 0.16 0.28 0.44 0.59 0.76 0.87 0.81 0.65 0.57 0.55 0.65 0.81 0.79 0.69 0.69 0.75 0.80 0.78 0.81 0.88 0.74 0.54 0.41 0.33 0.30 0.32 0.30 0.29 0.31 0.31 0.29 0.29 0.30 0.31", "r²SCAN, half a hole": "0.00 0.00 0.01 0.02 0.05 0.07 0.11 0.18 0.30 0.45 0.59 0.71 0.82 0.79 0.70 0.61 0.58 0.66 0.80 0.82 0.80 0.85 0.93 0.91 0.86 1.02 1.16 1.05 0.80 0.58 0.45 0.41 0.36 0.35 0.37 0.38 0.36 0.35 0.35 0.34 0.36", "LAK, whole hole": "0.00 0.00 0.00 0.01 0.02 0.05 0.09 0.16 0.27 0.42 0.57 0.76 0.88 0.81 0.65 0.58 0.55 0.61 0.75 0.74 0.65 0.66 0.73 0.79 0.76 0.76 0.84 0.73 0.55 0.42 0.33 0.31 0.32 0.29 0.28 0.30 0.30 0.28 0.28 0.29 0.30"}, "peaks_in_eV_(and_Mb)": {"r²SCAN, whole hole": "534.1 (0.88), 537.2 (0.83), 539.5 (0.80), 540.9 (0.89)", "r²SCAN, half a hole": "534.1 (0.83), 539.1 (0.94), 541.0 (1.16), 545.4 (0.38)", "LAK, whole hole": "534.0 (0.88), 537.2 (0.77), 539.5 (0.79), 541.0 (0.84)"}, "edge_eV": {"r²SCAN, whole hole": 531.9, "r²SCAN, half a hole": 531.81, "LAK, whole hole": 531.91}, "mean_energy_eV": {"r²SCAN, whole hole": 538.71, "r²SCAN, half a hole": 539.04, "LAK, whole hole": 538.7}}, "absorption_with_the_defect": {"cross-section_in_Mb_at_every_0.5_eV_from_528_eV": {"r²SCAN, whole hole": "0.00 0.00 0.00 0.00 0.00 0.02 0.06 0.15 0.35 0.67 0.97 1.01 0.88 0.80 0.79 0.74 0.69 0.74 0.72 0.61 0.54 0.46 0.43 0.44 0.44 0.42 0.41 0.38 0.37 0.41 0.48 0.54 0.58 0.55 0.49 0.47 0.48 0.46 0.44 0.45 0.45", "r²SCAN, half a hole": "0.00 0.00 0.00 0.00 0.02 0.04 0.09 0.18 0.33 0.58 0.92 1.06 0.92 0.87 0.91 0.88 0.87 0.92 0.87 0.78 0.67 0.59 0.57 0.54 0.52 0.51 0.47 0.42 0.42 0.47 0.55 0.64 0.65 0.61 0.57 0.56 0.54 0.52 0.51 0.51 0.50", "LAK, whole hole": "0.00 0.00 0.00 0.00 0.00 0.02 0.07 0.17 0.39 0.71 0.97 0.98 0.86 0.77 0.75 0.70 0.68 0.73 0.68 0.58 0.52 0.45 0.41 0.42 0.41 0.40 0.40 0.37 0.37 0.41 0.46 0.52 0.56 0.53 0.47 0.45 0.46 0.45 0.43 0.44 0.44"}, "peaks_in_eV_(and_Mb)": {"r²SCAN, whole hole": "533.3 (1.03), 536.7 (0.75), 544.0 (0.58)", "r²SCAN, half a hole": "533.4 (1.06), 535.0 (0.91), 536.5 (0.92), 543.8 (0.66)", "LAK, whole hole": "533.2 (1.01), 536.6 (0.73), 544.0 (0.56)"}, "edge_eV": {"r²SCAN, whole hole": 531.78, "r²SCAN, half a hole": 531.75, "LAK, whole hole": 531.72}, "mean_energy_eV": {"r²SCAN, whole hole": 538.86, "r²SCAN, half a hole": 538.98, "LAK, whole hole": 538.81}}, "change_from_the_perfect_film_eV": {"edge": {"r²SCAN, whole hole": -0.12, "r²SCAN, half a hole": -0.05, "LAK, whole hole": -0.19}, "mean energy": {"r²SCAN, whole hole": 0.15, "r²SCAN, half a hole": -0.06, "LAK, whole hole": 0.1}}, "run_times": ["r²SCAN ground state, with core levels and field gradients, in VASP, 2 runs (167 to 168 atoms): 388 to 690 s each on 16 vCPUs (AMD EPYC).", "r²SCAN single point with a core hole, and its absorption at that density, in VASP, 2 runs (167 to 168 atoms): 2,275 to 2,309 s each on 16 vCPUs (AMD EPYC).", "r²SCAN single point with half a core hole, and its absorption at that density, in VASP, 2 runs (167 to 168 atoms): 1,529 to 1,948 s each on 16 vCPUs (AMD EPYC, Intel Xeon).", "LAK single point with a core hole, and its absorption at that density, in VASP, 2 runs (167 to 168 atoms): 1,809 to 2,311 s each on 16 vCPUs (AMD EPYC).", "LAK ground state, with core levels and field gradients, in VASP, 2 runs (167 to 168 atoms): 721 to 828 s each on 16 vCPUs (Intel Xeon)."]}